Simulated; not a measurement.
{"formula": "ZnSb", "space_group": "Pbca", "property": "the band gap in LAK, TASK, mTASK or HLE17, semilocal stand-ins for a hybrid", "method": {"name": "a meta-GGA made for gaps, starting from the crystal as relaxed in r²SCAN", "program": "VASP 6.6.1", "settings": {"functional": "HLE17"}, "run_in": "HLE17", "in_general": "Each meta-GGA is self-consistent on the ground state's structure and magnetic order, without spin–orbit coupling. In our tests against measured gaps, mean errors for s–p semiconductors and wide-gap insulators were: TASK +0.1 and −0.5 eV, mTASK +0.4 and +0.5, LAK −0.2 and −2.4, HLE17 −0.3 and −1.7, and r²SCAN −0.6 and −2.5. All were low for oxides with empty d shells, and TASK averaged −0.7 in oxides and fluorides. VASP gives the levels, and our own scripts find the band edges. Any check in GPAW calls Libxc through a wrapper of our own for LAK and HLE17, and makes some of its PAW files afresh.", "caveats": ["HLE17's authors scaled its exchange and correlation empirically, partly to match semiconductors' measured band gaps, and this crystal may have been among those used."]}, "structure": {"cell": {"a": 6.22, "b": 7.729, "c": 8.138}, "sites": [["Zn", "8c", 0.0366, 0.1041, 0.1269], ["Sb", "8c", 0.1416, 0.5832, 0.8914]], "relaxed_in": "r²SCAN", "starting_structure": "a measured one from the Crystallography Open Database"}, "values": {"band_gap_in_HLE17_in_eV": 0.35, "excess_of_the_least_direct_gap_over_the_band_gap_in_HLE17_in_eV": 0.19}, "notes_on_the_results": {"notes": ["Band gap in HLE17, by VASP, on the structure that r²SCAN gave: 0.35 eV, indirect, from a point near k = (0.42, 0, 0) to a point near k = (0, 0, 0.37). The least direct gap is 0.54 eV, at a point near k = (0.46, 0, 0). Here k is in the reciprocal axes of the conventional cell.", "Band gap in r²SCAN itself, by our DFT code in the ground state: 0.36 eV, indirect, from a point near k = (0.43, 0, 0) to a point near k = (0.27, 0.24, 0.12)."]}, "run_times": {"this_calculation": ["VASP, HLE17 ground state and band-edge search (16 atoms, 48 k-points): 13 min on 16 vCPUs (AMD EPYC)."]}}